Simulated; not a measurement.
{"formula": "CsY(BH4)4", "space_group": "I4_1/a", "property": "spin–orbit splittings at the band edges", "method": {"name": "r²SCAN with spin–orbit coupling", "program": "dft", "known_error": "In our tests on 11 semiconductors with no atom heavier than tellurium, r²SCAN's split-off energies were typically 5% under the measured ones (in Carrier and Wei, arXiv:cond-mat/0403409), while its gaps are usually too narrow, and its spin splittings have had only one test against measurement (Sakano et al., arXiv:1205.3005)."}, "notes": ["The bands, and so the gap, were made self-consistent with spin–orbit coupling, with no atom moved.", "The crystal has an inversion, which with time reversal keeps every level twofold, so no band's spins are split.", "Coordinates of k are in the reciprocal axes of the conventional cell.", "The remaining notes are on the crystal's structure and ground state.", "A crystal with this formula and space group has been made, but this one began from another, predicted structure, and needn't have the same arrangement of atoms.", "The gap in r²SCAN is typically 20 to 30% too narrow, by our tests."], "structure": {"origin_choice": 2, "cell": {"a": 7.576, "c": 18.636}, "sites": [["Cs", "4a", 0, 0.25, 0.125], ["Y", "4b", 0, 0.25, 0.625], ["B", "16f", 0.1125, 0.0022, 0.3039], ["H", "16f", 0.0434, 0.0288, 0.7098], ["H", "16f", 0.115, 0.0539, 0.543], ["H", "16f", 0.1204, 0.0319, 0.369], ["H", "16f", 0.1272, 0.42, 0.9804]], "relaxed_in": "r²SCAN", "starting_structure": "a calculated one from the Alexandria database"}, "values": {"r²SCAN_gap_without_the_coupling_eV": 6.55, "r²SCAN_gap_with_the_coupling_eV": 6.55, "valence_top_at": "near k = (0.12, 0.21, 0.08)", "conduction_bottom_at": "near k = (0.04, 0.17, 0.96)", "valence_spin_splitting_meV": 0, "valence_spin_splitting_coefficient_α_eV_Å": 0, "conduction_spin_splitting_meV": 0, "conduction_spin_splitting_coefficient_α_eV_Å": 0}, "ground_state": {"method": "r²SCAN", "program": "dft", "energy_above_hull_meV_per_atom": 0, "magnetic_order": "none"}, "notes_on_the_results": {"notes": ["Without the coupling, neither edge is a threefold level that lies clear of the other bands, so no split-off energy is given."]}, "run_times": {"this_property": ["r²SCAN+SOC single point with band energies (44 atoms, 3×3×3 k-mesh, with a search for the band edges over many further k-points): 23 s on 16 vCPUs (Intel Xeon)."]}}